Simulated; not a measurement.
{"formula": "La2Co2Cu", "space_group": "Immm", "property": "altermagnetism and spin splitting", "method": {"name": "r²SCAN", "program": "dft", "known_error": "Its classing of a given order agreed with a second analysis for all 137 antiferromagnets in our tests, so it is as sure as the calculated order and structure."}, "notes": ["These values belong to the calculated collinear order, which may well not be the real one, and another order would have others.", "The remaining notes are on the crystal's structure and ground state.", "r²SCAN puts the magnetic metals Cr, Fe and Co too low in energy beside many of their compounds, so one that has been made can seem unstable, most of all where that element is among its competing phases.", "r²SCAN can give a metal moments that are too large, or that the real one lacks, and can choose the wrong order."], "caution": "The crystal's structure or ground state is in some doubt; see the notes after the results.", "structure": {"cell": {"a": 4.557, "b": 4.802, "c": 9.137}, "sites": [["La", "4i", 0, 0, 0.3106], ["Co", "4g", 0, 0.2503, 0], ["Cu", "2b", 0, 0.5, 0.5]], "relaxed_in": "r²SCAN", "starting_structure": "a guess, made by putting other elements into a known structure and scaling its cell"}, "values": {"is_altermagnet": false, "largest_spin_moment_within_a_sphere_μB": 1.54}, "ground_state": {"method": "r²SCAN", "program": "dft", "energy_above_hull_meV_per_atom": 87, "magnetic_order": "antiferromagnetic"}, "notes_on_the_results": {"notes": ["In the calculated order, spins are parallel out to 4.80 Å, and opposed in all of the Co–Co pairs at 5.11 Å and in none at 5.15 Å. The real crystal's pattern can be another.", "It isn't an altermagnet, since a translation takes one spin's atoms to the other's, which makes the two spins' bands the same at every k-point. None of the orders that were searched is one.", "The remaining notes are on the crystal's structure and ground state.", "The crystal's relaxation moved far from the starting structure."]}}